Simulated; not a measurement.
{"formula": "Ta5GeB2", "space_group": "I4/mcm", "property": "Raman spectrum", "method": {"name": "harmonic modes at Γ, from force constants by perturbation theory in r²SCAN", "program": "The DFT code, with our own scripts for the modes and their symmetries", "known_error": "In our tests on 8 metals, half of 23 measured Raman lines were met within 2.1%, but three were 13 to 15% off."}, "notes": ["Only a few kinds of bond are examined in naming a mode's motion, so it may also stretch others.", "The lines' areas aren't calculated.", "The k-points can move a metal's low modes far: in our tests a denser mesh raised one by half in one metal, and made a large imaginary one real in another.", "The values leave out spin–orbit coupling."], "caution": "Some of these results are doubtful; see the notes after them.", "values": {"lines_allowed_by_symmetry": 13, "strongest_line_cm-1": null, "strongest_line_percent_of_area": null, "strongest_line_efficiency_1e-9_per_cm_per_sr": null, "total_efficiency_1e-9_per_cm_per_sr": null, "lines": [{"frequency_cm-1": 124, "symmetry": "Eg", "kinetic_energy_and_motion": "Ta 99%"}, {"frequency_cm-1": 140, "symmetry": "A1g", "kinetic_energy_and_motion": "Ta 97%"}, {"frequency_cm-1": 147, "symmetry": "Eg", "kinetic_energy_and_motion": "Ta 88%"}, {"frequency_cm-1": 158, "symmetry": "B2g", "kinetic_energy_and_motion": "Ta 100%"}, {"frequency_cm-1": 167, "symmetry": "Eg", "kinetic_energy_and_motion": "Ta 95%"}, {"frequency_cm-1": 172, "symmetry": "B1g", "kinetic_energy_and_motion": "Ta 100%"}, {"frequency_cm-1": 180, "symmetry": "B2g", "kinetic_energy_and_motion": "Ta 98%"}, {"frequency_cm-1": 182, "symmetry": "A1g", "kinetic_energy_and_motion": "Ta 99%"}, {"frequency_cm-1": 259, "symmetry": "Eg", "kinetic_energy_and_motion": "Ge 83%, Ta 17%"}, {"frequency_cm-1": 417, "symmetry": "A1g", "kinetic_energy_and_motion": "B 96%; stretches Ta–B"}, {"frequency_cm-1": 438, "symmetry": "B2g", "kinetic_energy_and_motion": "B 97%; stretches Ta–B"}, {"frequency_cm-1": 529, "symmetry": "Eg", "kinetic_energy_and_motion": "B 99%; stretches Ta–B"}, {"frequency_cm-1": 586, "symmetry": "B1g", "kinetic_energy_and_motion": "B 100%; stretches Ta–B"}], "optical_modes_by_where_symmetry_allows_them": {"Raman": "3A1g + 2B1g + 3B2g + 5Eg", "infrared": "4A2u + 7Eu", "neither Raman nor infrared": "2A1u + 3A2g + 3B1u + B2u"}}, "structure": {"cell": {"a": 6.248, "c": 11.614}, "sites": [["Ta", "4c", 0, 0, 0], ["Ta", "16l", 0.166, 0.666, 0.1373], ["Ge", "4a", 0, 0, 0.25], ["B", "8h", 0.3803, 0.8803, 0]], "relaxed_in": "r²SCAN", "starting_structure": "a calculated one from the Materials Project"}, "ground_state": {"method": "r²SCAN", "program": "dft", "energy_above_hull_meV_per_atom": 0, "magnetic_order": "none"}, "notes_on_the_results": {"notes": ["In r²SCAN the crystal has no gap, so any laser would be in resonance.", "A separate calculation of its harmonic spectrum, by frozen waves, found no imaginary mode at its own wavevectors."]}, "run_times": {"this_property": ["r²SCAN DFPT Γ-point phonons with their ground state (16 atoms, 432 k-points): 23 min on 16 vCPUs (AMD EPYC)."]}}